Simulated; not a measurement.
{"formula": "Hf2Ge", "space_group": "P-62m", "property": "electric field gradients and quadrupole couplings", "method": {"name": "r²SCAN", "program": "dft", "known_error": "In our tests on 74 crystals, 83 quadrupole couplings of various elements lay typically 10% from the measured ones, and within 25% four times in five, though small ones can be far off."}, "notes": ["The gradients are for atoms at rest. Vzz is the tensor's principal value of largest size. A coupling is the size of eQVzz/h, for the isotope's tabulated quadrupole moment Q (Stone, IAEA, INDC(NDS)-0833, 2021). A site's number counts its element's sites in the structure's order.", "Spin–orbit coupling is left out, which can move the gradients at and beside Hf. In our tests it moved some heavy elements' by next to nothing, and Bi's in Bi₂Se₃ by over half."], "caution": "Some of these results are doubtful; see the notes after them.", "structure": {"cell": {"a": 7.338, "c": 3.747}, "sites": [["Hf", "3f", 0.4046, 0, 0], ["Hf", "3g", 0.7439, 0, 0.5], ["Ge", "1a", 0, 0, 0], ["Ge", "2d", "1/3", "2/3", 0.5]], "relaxed_in": "r²SCAN", "starting_structure": "a calculated one from the Alexandria database"}, "values": {"sites": {"Hf1": {"Vzz_1e21_V_per_m2": 9.87, "asymmetry": 0.88, "isotope": "177Hf", "quadrupole_coupling_size_MHz": 804, "highest_NQR_line_MHz": 158}, "Hf2": {"Vzz_1e21_V_per_m2": -5.4, "asymmetry": 0.74, "isotope": "177Hf", "quadrupole_coupling_size_MHz": 440, "highest_NQR_line_MHz": 88.8}, "Ge1": {"Vzz_1e21_V_per_m2": -7.01, "asymmetry": 0.0, "Vzz_axis": "along c", "isotope": "73Ge", "quadrupole_coupling_size_MHz": 33.2, "highest_NQR_line_MHz": 5.53}, "Ge2": {"Vzz_1e21_V_per_m2": 5.3, "asymmetry": 0.0, "Vzz_axis": "along c", "isotope": "73Ge", "quadrupole_coupling_size_MHz": 25.1, "highest_NQR_line_MHz": 4.19}}}, "ground_state": {"method": "r²SCAN", "program": "dft", "energy_above_hull_meV_per_atom": 45, "magnetic_order": "none"}, "notes_on_the_results": {"notes": ["By Löwdin's projections, Ge1's p orbital along the axis of Vzz holds 1.07 electrons, and the two across it 1.07 each on average; Ge2's p orbital along the axis of Vzz holds 1.01 electrons, and the two across it 1.10 each on average. These counts move charge from anions to cations, so they compare only between sites with like neighbours, and to about 0.03 electron. In our tests an imbalance of under 0.2 electron followed the gradient poorly.", "At Hf1 and Hf2, a coarser mesh of k-points may change the gradient by up to a quarter, or by 0.04 × 10²¹ V/m² where it is small.", "Where the asymmetry is near 1, Vzz's sign and axis say little.", "The remaining notes are on the crystal's structure and ground state.", "The crystal lies 45 meV per atom above another structure of this formula, one from the Materials Project in space group I4/mcm."]}, "run_times": {"this_property": ["r²SCAN single point with electric field gradients (9 atoms, 2,662 k-points): 32 s on 16 vCPUs (AMD EPYC).", "r²SCAN single point with electric field gradients (9 atoms, 1,377 k-points): 67 s on 4 vCPUs (AMD EPYC).", "r²SCAN single point (9 atoms, 637 k-points): 49 s on 4 vCPUs (AMD EPYC).", "Together these used 16 vCPU-minutes."]}}